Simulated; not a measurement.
{"formula": "Li16Ta2ON8", "space_group": "R-3", "property": "dielectric response", "method": {"name": "r²SCAN perturbation theory, at 0 K", "program": "dft", "known_error": "In our tests against measurements, in r²SCAN, electronic permittivities under 5, in transition metals' compounds, were typically 10% off (4 crystals), and static ones under 20 were 4% off (85, mostly measured at room temperature)."}, "notes": ["The indices and the reflectance, at normal incidence, hold well below the gap and above the vibrations, and the polarisability is by Clausius and Mossotti's relation. A single permittivity is a mean over directions, and the single index and the reflectance follow from the mean electronic permittivity. The principal indices are listed lowest first, and the birefringence is their spread.", "Tensors have x along a and y in the plane of a and b, and a Born tensor is that of the atom at its site's listed position, with a row for each direction of the field. An element's sites are numbered in the structure's order.", "The listed frequencies are harmonic, at Γ and transverse, with each degenerate set given once. Stability away from Γ wasn't calculated.", "The values leave out spin–orbit coupling.", "The remaining notes are on the crystal's structure and ground state.", "The gap in r²SCAN is typically 20 to 30% too narrow, by our tests."], "values": {"static_permittivity": 9.45, "electronic_permittivity": 4.29, "ionic_permittivity": 5.16, "refractive_index": 2.07, "principal_refractive_indices": [2.06, 2.076, 2.076], "birefringence": 0.015, "reflectance_below_the_gap": 0.122, "electronic_polarisability_Å3_per_formula_unit": 32.2, "static_permittivity_tensor": [[9.66, 0, 0], [0, 9.66, 0], [0, 0, 9.01]], "electronic_permittivity_tensor": [[4.31, 0, 0], [0, 4.31, 0], [0, 0, 4.24]], "born_charges_e": [{"site": "Li1", "mean": 0.98, "tensor": [[1.06, 0.14, 0], [-0.14, 1.06, 0], [0, 0, 0.81]]}, {"site": "Li2", "mean": 1.03, "tensor": [[1.05, -0.16, 0], [0.16, 1.05, 0], [0, 0, 0.99]]}, {"site": "Li3", "mean": 0.85, "tensor": [[0.83, -0.05, -0.06], [-0.05, 0.92, 0.2], [0.02, 0.31, 0.79]]}, {"site": "Li4", "mean": 0.94, "tensor": [[0.76, -0.22, 0.08], [-0.24, 1.01, 0.19], [0.03, 0.09, 1.04]]}, {"site": "Ta", "mean": 2.72, "tensor": [[2.75, 0.02, 0], [-0.02, 2.75, 0], [0, 0, 2.65]]}, {"site": "O", "mean": -1.95, "tensor": [[-2.05, -0.08, 0], [0.08, -2.05, 0], [0, 0, -1.73]]}, {"site": "N1", "mean": -2.14, "tensor": [[-1.57, 0.03, 0], [-0.03, -1.57, 0], [0, 0, -3.29]]}, {"site": "N2", "mean": -2.32, "tensor": [[-2.16, 0.75, -0.31], [0.76, -2.86, 0.48], [-0.32, 0.39, -1.94]]}], "infrared_active_frequencies_cm-1": [186, 202, 227, 235, 274, 286, 312, 325, 362, 381, 389, 409, 410, 426, 459, 465, 486, 510, 535, 557, 583, 592, 618, 700, 733, 837], "permittivity_that_each_adds": [0.52, 0.11, 0.27, 0.16, 0.08, 0.01, 0.08, 0.06, 0.63, 0.16, 0.28, 0.27, 0.23, 0.04, 0.05, 0.01, 0.4, 0.56, 0.18, 0.14, 0.08, 0.03, 0.02, 0.61, 0.19, 0.0], "other_optical_frequencies_cm-1": [118, 146, 245, 246, 269, 283, 311, 344, 370, 387, 394, 426, 433, 447, 474, 483, 499, 520, 526, 560, 583, 593, 634, 688, 719, 825], "highest_polar_longitudinal_frequency_cm-1": 837}, "structure": {"cell": {"a": 5.939, "c": 25.298}, "sites": [["Li", "6c", 0, 0, 0.0775], ["Li", "6c", 0, 0, 0.4174], ["Li", "18f", 0.0076, 0.3676, 0.3097], ["Li", "18f", 0.0239, 0.3898, 0.8085], ["Ta", "6c", 0, 0, 0.2494], ["O", "3a", 0, 0, 0], ["N", "6c", 0, 0, 0.3265], ["N", "18f", 0.0011, 0.3119, 0.2246]], "relaxed_in": "r²SCAN", "starting_structure": "a calculated one from the Materials Project"}, "ground_state": {"method": "r²SCAN", "program": "dft", "energy_above_hull_meV_per_atom": 0, "magnetic_order": "none"}, "notes_on_the_results": {"notes": ["Of the 5.16 that the ions add to the mean permittivity, 0.63 comes from the vibration at 362 cm⁻¹ (kinetic energy 47% Li, 35% N and 17% O), 0.61 from that at 700 cm⁻¹ (87% N) and 0.56 from that at 510 cm⁻¹ (74% Li and 25% N). The lowest vibration that adds 0.1 or more is at 186 cm⁻¹ (81% Li), and adds 0.52. The polar vibrations' mean frequency, weighted by what each adds and taken over inverse squares, is 333 cm⁻¹.", "The lowest optical vibration's kinetic energy is 82% Ta and 14% N, and the highest one's 93% N.", "The structure's symmetry forbids piezoelectricity."]}, "run_times": {"this_property": ["r²SCAN DFPT Γ-point phonons, permittivity and Born charges with their ground state (27 atoms, 49 k-points, further k-points of its own for the field's response): 29 s on 16 vCPUs (AMD EPYC)."]}}